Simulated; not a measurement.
{"formula": "GaCl2", "space_group": "Pnna", "property": "lattice thermal conductivity", "of": {"temperature_K": 600}, "method": {"name": "the phonons' Boltzmann equation with three-phonon, four-phonon and isotope scattering, and wave-like tunnelling between branches, on forces from r²SCAN+rVV10", "program": "The DFT code, phono3py 4.13 and FourPhonon 1.3, with our own scripts for the force constants", "known_error": "In our tests near 300 K, some in PBEsol, crystals that were too anharmonic for this method or had imaginary modes came out at 0.3 to 4 times the measured value."}, "notes": ["An element's sites are numbered in the order in which the structure lists them.", "Wavevectors q are in the reciprocal axes of the conventional cell.", "The remaining notes are on the crystal's structure and ground state.", "A real form can lie above another if it is made at high pressure or temperature. DFT can also misrank two forms, as r²SCAN puts rutile above anatase, and hcp Co above bcc.", "The gap of a halide in r²SCAN+rVV10 is typically 25 to 35% too narrow, by our tests."], "caution": "Some of these results are doubtful; see the notes after them.", "values": {"conductivity_W_per_m_K": null}, "structure": {"cell": {"a": 7.139, "b": 9.377, "c": 9.414}, "sites": [["Ga", "4c", 0.25, 0, 0.1818], ["Ga", "4d", 0.6697, 0.25, 0.25], ["Cl", "8e", 0.0066, 0.046, 0.3155], ["Cl", "8e", 0.1643, 0.6814, 0.4489]], "relaxed_in": "r²SCAN+rVV10", "starting_structure": "a measured one from the Crystallography Open Database"}, "ground_state": {"method": "r²SCAN+rVV10", "program": "dft", "energy_above_hull_meV_per_atom": 30, "magnetic_order": "none"}, "notes_on_the_results": {"notes": ["The conductivity isn't settled, since in displacements as large as thermal motion's at 600 K the cubic forces are 30.1% of the harmonic ones, and we trust force constants of the lattice at rest only up to 30%. The fitted force constants give no imaginary phonon.", "Its phonons' widths are on average 42.5% of their frequencies, counting none as over 100%, where we trust this perturbation theory only up to 8%. Without four-phonon scattering, whose calculated rates are unsure once they are so high, the mean width would be 15.4%. The solution itself came to 0.29 W/(m K), as a mean over directions. That and the figures below may be far off, and count as no values. In our tests, crystals that were too anharmonic mostly came out at 0.4 to 0.9 times their measured conductivities, but CuI at 4 times. The force constants were fitted to the forces in 58 randomly displaced supercells, with Born charges found by perturbation theory with r²SCAN.", "By direction, the solution came to 0.32 W/(m K) along a, 0.30 along b and 0.25 along c.", "The heat capacity is 1.55 MJ/(m³ K). In displacements as large as classical thermal motion's, the cubic forces are 30% of the harmonic ones. The strongest bonds set that figure, which says little of a loosely held atom. Over all the modes, most of which carry little heat, the phonons' widths are on average 42.5% of their frequencies, and would be 15.4% without four-phonon scattering. Four-phonon collisions make 49% of the scattering of those that carry the heat.", "Half of the heat is carried by phonons below 23 cm⁻¹, and nine tenths below 131, in a spectrum that reaches 393 and whose widest gap runs from 172 to 335. Half is carried by free paths of over 0.87 nm, in modes that hold 0.90% of the heat capacity. Half is carried by phonons that are faster than 1.3 km/s, and half by those that live longer than 0.62 ps. These medians follow whichever modes still carry the heat, so more scattering can raise them.", "By frequency, in steps of 50 cm⁻¹ from zero, the shares of the heat are 76, 13, 4, 3, 0, 0 and 0%, with 5% above 350. By branch, counted from the lowest at each wavevector, the first 6 carry 22, 27, 14, 5, 2 and 1%, and the other 66 together 29%.", "These are the 8 modes with the largest shares of the heat on this mesh of 343 wavevectors, each with its number of equivalent wavevectors, its frequency, speed and lifetime, and their joint share: branch 3 at q = (0, 1/7, 0), ×2, 14 cm⁻¹, 2.7 km/s, 2.4 ps, 2.9%; branch 2 at q = (1/7, 1/7, 1/7), ×8, 16 cm⁻¹, 1.9 km/s, 1.4 ps, 2.8%; branch 2 at q = (1/7, 0, 1/7), ×4, 14 cm⁻¹, 2.0 km/s, 1.8 ps, 2.6%; branch 2 at q = (0, 1/7, 0), ×2, 9 cm⁻¹, 1.8 km/s, 4.7 ps, 2.4%; branch 2 at q = (1/7, 0, 0), ×2, 12 cm⁻¹, 1.8 km/s, 3.2 ps, 2.3%; branch 2 at q = (1/7, 1/7, 0), ×4, 14 cm⁻¹, 1.6 km/s, 2.5 ps, 2.2%; branch 2 at q = (0, 1/7, 1/7), ×4, 12 cm⁻¹, 1.7 km/s, 2.6 ps, 2.1%; branch 3 at q = (0, 0, 1/7), ×2, 15 cm⁻¹, 2.9 km/s, 1.4 ps, 1.9%. The modes nearest Γ also stand for the longer waves that the mesh misses, so their shares, and those of the lowest frequencies, depend on the mesh. The four-phonon rates are sampled at random, so the lifetime and share of a mode that is scattered mostly that way can be far off.", "It would be 16% higher without four-phonon scattering, the same with one isotope of each element, and the same by relaxation times. Tunnelling between modes gives 87% of it, or 0.25 W/(m K), which is left out of the shares of the heat above. In grains of 100 nm, whose walls scatter every phonon, it is 0.29 W/(m K), or 100% as much. That includes 0.25 W/(m K) of tunnelling, which was calculated again with the walls' scattering added to the modes' widths. Of the heat in those grains, tunnelling aside, half is carried below 23 cm⁻¹ and nine tenths below 133, and the lowest three branches carry 63%. With tunnelling, the conductivity within such a grain is 0.32 W/(m K) along a, 0.30 along b and 0.25 along c. Tunnelling isn't calculated again for the mean values without four-phonon scattering and with one isotope of each element, but is held at 0.25 W/(m K).", "By the fitted force constants, the lowest optical mode at Γ is 21 cm⁻¹, moving the atoms mostly along b, with 55% of its kinetic energy on Ga (36% on Ga2 and 19% on Ga1) and 45% on Cl (25% on Cl2 and 20% on Cl1); and the lowest mode of the waves that double the cell, at q = (0, 0, 1/2), is 15 cm⁻¹, moving the atoms mostly along b, with 52% of its kinetic energy on Ga (29% on Ga2 and 24% on Ga1) and 48% on Cl (26% on Cl2 and 22% on Cl1). Under 40 cm⁻¹ the fit can be off by tens of cm⁻¹, and can hide a weak instability. A mode can be low because its atoms are heavy, so these shares needn't show which atom is held most loosely.", "At 600 K its phonons are strongly damped. Heat then also shifts their frequencies, which is left out, and can change the value by a third or more.", "A separate calculation of its harmonic spectrum, by frozen waves, found no imaginary mode at its own wavevectors.", "The remaining notes are on the crystal's structure and ground state.", "Its volume ends 6% smaller than in the measured structure from which it began, which is beyond the usual error.", "The crystal lies 30 meV per atom above another structure of this formula, one built by analogy with a form of GaBrCl, in space group C2/m."]}, "run_times": {"this_property": ["Drawing of randomly displaced supercells: 2 s on 4 vCPUs (AMD EPYC).", "r²SCAN+rVV10 single point, 60 runs: from 6 s (72 atoms, 2 k-points) to 44 s (120 atoms, 4 k-points) on 16 vCPUs (AMD EPYC), summing to 15 min.", "r²SCAN+rVV10 single point, 2 runs (72 atoms, 1 k-point): 15 to 17 s each on 4 vCPUs (AMD EPYC).", "r²SCAN DFPT permittivity and Born charges with their ground state (24 atoms, 16 k-points, further k-points of its own for the field's response): 28 s on 16 vCPUs (AMD EPYC).", "phono3py and FourPhonon, phonon Boltzmann transport with three-phonon scattering and randomly sampled four-phonon processes, after a fit of force constants to given forces (24 atoms, 343 three-phonon q-points): 5.9 min on 16 vCPUs (AMD EPYC).", "Together these used 5.7 vCPU-hours."]}}